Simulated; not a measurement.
{"formula": "Sc4Pt5In", "space_group": "P4/mmm", "property": "optical response and colour of a metal", "method": {"name": "r²SCAN", "program": "dft", "known_error": "In our tests on 21 metals, its reflectance near 633 nm missed the measured one by 4 percentage points in the median, but by 19 to 28 in copper, TiN and AuAl₂, and in an earlier test by 38 in VN."}, "notes": ["The spectrum is that of independent particles, without local fields or spin–orbit coupling. The free electrons' damping isn't calculated, but taken as 0.1 eV. The transitions between bands are smeared by 0.1 eV, and their lifetimes, which would smooth peaks and dips, are left out.", "A reflectance is a flat surface's at normal incidence, and the colour is that of its mirror reflection in daylight. They and ε are means over polarisations. The film is free-standing and has that mean ε, and the sunlight is AM1.5G. The sphere is far smaller than the wavelength, and a value for a range is a mean over photon energy. The dip is the lowest clear local minimum from 390 to 750 nm, and its place is only rough.", "The lowest plasmon is taken as the first energy at which ε₁ rises through zero with an ε₂ under 2, or under 5 if that zero is sharp. The strongest peak of energy loss can lie far higher. Over 8 eV ε₁ often grazes zero, so the plasmon can be many eV wide, and another zero could have counted. Its energy hasn't been tested against measurement."], "caution": "The crystal's structure or ground state is in some doubt; see the notes after the results.", "values": {"unscreened_plasma_energy_of_free_electrons_eV": 5.98, "least_unscreened_plasma_energy_over_polarisations_eV": 4.82, "polarisation_of_plasmon_and_onset": "across c", "lowest_plasmon_eV": 12.06, "interband_onset_eV": null, "reflectance_percent": {"450 nm": 27, "550 nm": 53, "633 nm": 61, "650 nm": 62}, "permittivity_at_633_nm": {"ε1": -6.7, "ε2": 10}, "dip_in_reflectance": {"wavelength_nm": 410, "reflectance_percent": 25}, "interband_ε2": {"0.5 eV": 97, "0.75 eV": 25, "1 eV": 16, "1.25 eV": 10, "1.5 eV": 8.4, "2 eV": 9.4, "3 eV": 5.3, "5 eV": 15}, "plasmonic_quality_−ε1/ε2_at_633_nm": 0.64, "colour_CIELAB": {"L*": 77, "a*": 0, "b*": 28, "C*": 28}, "sunlight_absorbed_by_an_opaque_piece_percent": 36, "daylight_through_a_10_nm_film_percent": 47, "width_of_hyperbolic_range_eV": 0.0, "absorption_of_a_small_sphere_in_water_um2_per_um3": {"400 to 700 nm": 28, "700 to 1350 nm": 6.0}, "mean_interband_ε2_from_800_to_2500_nm": 22}, "structure": {"cell": {"a": 3.296, "c": 16.336}, "sites": [["Sc", "2g", 0, 0, 0.1007], ["Sc", "2g", 0, 0, 0.3024], ["Pt", "1c", 0.5, 0.5, 0], ["Pt", "2h", 0.5, 0.5, 0.2006], ["Pt", "2h", 0.5, 0.5, 0.3957], ["In", "1b", 0, 0, 0.5]], "relaxed_in": "r²SCAN", "starting_structure": "a calculated one from the Alexandria database"}, "ground_state": {"method": "r²SCAN", "program": "dft", "energy_above_hull_meV_per_atom": 33, "magnetic_order": "none"}, "notes_on_the_results": {"notes": ["The free electrons' plasma energy is 5.98 eV (6.5 across c and 4.8 along c). The plasmon is given for light polarised across c, where the crystal conducts best. That polarisation's ε₁ first rises through zero at 2.56 eV, but with an ε₂ of 5.6 that is too damped to count as a plasmon. The lowest zero that is sharp, or has little loss, is the plasmon at 12.06 eV.", "Up to 8 eV, the mean ε₂ of the transitions between bands has a local peak of 16 at 4.8 eV. For light polarised across c, the ε₂ of the transitions between bands is already over 1 at 0.3 eV, the lowest energy that is looked at, so no onset is given. A clear window, in which it stays under 1 just above the plasmon, is looked for only where the plasmon lies under 5 eV.", "At 633 nm, by axis, ε is −6.0 + 12i across c and −8.0 + 6.5i along c. Depending on the polarisation, it reflects 58% across c and 68% along c, a contrast of 10 points.", "Between 0.5 and 5 eV, a small sphere of it in water absorbs with its most prominent peak at 2.47 eV, where its cross-section for each volume is 43 μm² per μm³ and ε is −2.1 + 5.2i for the polarisation that absorbs most. The sphere's plasmon needs ε₁ near −3.5 and a small ε₂.", "From 4.86 eV to 5.03 eV, ε₁ is negative for one polarisation and positive for another, and that is the widest of several such stretches. But to count as hyperbolic it has to be larger in size than ε₂ in both, and no such range is 0.05 eV wide. Within that stretch it comes nearest at 4.96 eV, where ε is −1.5 + 16i across c and 1.6 + 16i along c.", "The remaining notes are on the crystal's structure and ground state.", "Another structure of this formula, one from our own calculations in space group P4/m, lies 33 meV per atom below the crystal."]}, "run_times": {"this_property": ["r²SCAN single point with independent-particle optics (10 atoms, 507 k-points, 176 bands, k·p interpolation between the k-points): 2.2 min on 4 vCPUs (AMD EPYC)."]}}